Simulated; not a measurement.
{"formula": "FeZn2Al", "space_group": "I-4m2", "property": "magnetic ground state among collinear orders", "method": {"name": "r²SCAN", "program": "dft", "known_error": "On metals of V to Ni other than oxides and halides in our tests, it told rightly whether a magnet has a net moment or is an antiferromagnet in 82 of 96, made strong magnets' net moments 14% too large on average, and gave moments to 13 of 22 that have no magnetic order. Its competing phases and elements may have used any of our builds. Put on one zero, their energies agreed within 0.13 meV per atom in nine of ten, but about one magnetic run in fifty ended in another state."}, "notes": ["The moments are spins alone, and a site's is that within a sphere whose radius is about 0.4 of its atom's shortest bond.", "A label such as Zn1 counts that element's sites, in the structure's order.", "r²SCAN puts the magnetic metals Cr, Fe and Co too low in energy beside many of their compounds, so one that has been made can seem unstable, most of all where that element is among its competing phases.", "Plain r²SCAN's moments in the antiferromagnetic metals that we tested were about right where the measured ones are large, but 1 to 2 μB too high where those are about 2 μB or less. Plain r²SCAN also gives moments, small or large, to many metals that have no magnetic order."], "caution": "Some of these results are doubtful; see the notes after them.", "values": {"magnetic_order": "antiferromagnetic", "kind_of_order_is_decided_in_this_method": true, "net_moment_μB_per_formula_unit": 0.0, "site_moments_μB": {"Fe": [2.28, -2.28], "Zn1": [0.06, -0.06]}, "list_of_orders": [{"order": "the ground state's order (spins opposed in none of the Fe–Fe pairs at 3.67 Å and all at 4.67 Å)", "energy_meV_per_magnetic_atom": -124}, {"order": "spins opposed in half of the Fe–Fe pairs at 3.67 Å and 3/4 at 4.67 Å", "energy_meV_per_magnetic_atom": -94}, {"order": "spins opposed in half of the Fe–Fe pairs at 3.67 Å and 1/4 at 4.67 Å", "energy_meV_per_magnetic_atom": -68}, {"order": "spins opposed in half of the Fe–Fe pairs at 3.67 Å and half at 4.67 Å", "energy_meV_per_magnetic_atom": -35}, {"order": "spins opposed in all of the Fe–Fe pairs at 3.67 Å and half at 4.67 Å", "energy_meV_per_magnetic_atom": -4.3}, {"order": "parallel spins", "energy_meV_per_magnetic_atom": 0}]}, "structure": {"cell": {"a": 3.683, "c": 7.766}, "sites": [["Fe", "2a", 0, 0, 0], ["Zn", "2b", 0, 0, 0.5], ["Zn", "2c", 0, 0.5, 0.25], ["Al", "2d", 0, 0.5, 0.75]], "relaxed_in": "r²SCAN", "starting_structure": "a calculated one from the Alexandria database"}, "ground_state": {"method": "r²SCAN", "program": "dft", "energy_above_hull_meV_per_atom": 48}, "notes_on_the_results": {"notes": ["By their coarse meshes of k-points, the list's energies can be several meV off.", "Spins are parallel out to 3.68 Å, and opposed in all of the Fe–Fe pairs at 4.68 Å and in none at 5.21 Å. The spins form alternating (001) layers, 3.9 Å apart.", "This is the lowest state found from 11 collinear starts. The list's distances and energies, per Fe, are from rougher runs with fewer k-points, on the structure relaxed from parallel spins. With the two compared states relaxed and with the full k-points, this state lies 123 meV per Fe below parallel spins. The list leaves out the state without moments, which lies at +564."]}}